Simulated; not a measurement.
{"material": "amorphous Ge₃₇Te₃₆Se₂₇", "family": "selector and phase-change alloys", "design": {"base": "Se", "second": "Te", "second_percent": 36, "third": "Ge", "third_percent": 37, "fourth": null, "fourth_percent": 0}, "nominal_atomic_percent": {"Ge": 37.0, "Se": 27.0, "Te": 36.0}, "method": "One cell of this glass, which learned potentials quenched from the melt and DFT then relaxed. One cell's values scatter about the glass's. The melts were cooled under a load, which was chosen to bring six trial glasses near their measured densities. So fast a quench leaves more disorder than a real glass has, and the composition may really crystallise or unmix. VASP then calculated the cells in r²SCAN+rVV10 at one k-point, without spin. A cell counts as relaxed if no force is over 0.15 eV/Å. A learned potential proposes how the ions follow a strain or a field, and directions in which it slides are pinned. That can leave one cell's modulus a fifth too high. The moduli are Voigt's averages, an upper bound. Neighbours are counted within 0.4 Å of the sum of their covalent radii but not across four-membered rings, and their means are over the atoms. The mean bond length averages each kind of bond's median. The formation energy is from the elements' crystals and molecules, whose runs had their own cutoff and k-meshes, with no correction. The electrons' responses are plain r²SCAN's. The spectrum is of independent electrons on a finer mesh, with the empty bands raised by HSE06's shift. Tauc's line is fitted where α is 100,000 to 400,000 per cm. The index is at 1550 nm, from that spectrum alone. The index leaves out the defects' absorption, below the Tauc gap or under 0.25 eV in r²SCAN. A nearly gapless cell's index can be a fifth from the others'.", "check_against_measurements": {"summary": "Against measurements on chalcogenide films and glasses, this method's mean error, and its root-mean-square error in a change, were: density 3% low and 4% (32 cases, and 1 with no value); Young's modulus 14% low and 20% (32 cases); index 7% high and 11% (18 cases); dielectric constant κ 4% high and 24% (8 cases, and 2 with no value); Tauc gap 22% low and 29% (27 cases). Over amorphous materials of all sorts, they were 1% high and 2% for 50 bond lengths, and 1% high and 13% for 53 coordination numbers. Between like materials the Tauc gap did no better than predicting no change. There were too few cases to judge dielectric constant κ. No formation energy or thermal conductivity was compared.", "properties": {"density": {"bar": "met", "least_change_taken_as_resolved": "10%"}, "Young's modulus": {"bar": "missed, with an error in a change of 20%, against a bar of 13% and 44% for predicting no change", "least_change_taken_as_resolved": "22%"}, "refractive index": {"bar": "missed, with an error in a change of 11%, against a bar of 3.5% and 22% for predicting no change", "least_change_taken_as_resolved": "13%"}, "mean bond length": {"bar": "missed, with an error in a change of 2.7% among films, against a bar of 2% and 22% for predicting no change", "least_change_taken_as_resolved": "4%"}, "mean coordination number": {"bar": "missed, with an error in a change of 13% (15% among films), against a bar of 10% and 69% for predicting no change", "least_change_taken_as_resolved": "17%"}}, "failed": {"Tauc gap, between like materials": "an error in a change of 29%, against a bar of 9% and 24% for predicting no change"}}, "atoms_in_the_cell": {"Ge": 37, "Se": 27, "Te": 36}, "density_g_per_cm3": 4.964, "youngs_modulus_gpa": 21.67, "mean_coordination": 2.78, "mean_bond_length_angstrom": 2.555, "formation_energy_ev_per_atom": -0.053, "static_dielectric_constant": 17.677, "refractive_index": 3.575, "tauc_gap_ev": 0.621, "bulk_modulus_gpa": 17.204, "shear_modulus_gpa": 8.399, "electronic_dielectric_constant": 10.769, "hse06_gap_between_levels_at_gamma_ev": 0.928, "failures": [], "structure_from_the_learned_potential": {"cubic_cell_side_angstrom": 14.579, "positions_angstrom": {"Ge": [[7.247, 7.213, 7.787], [4.719, 13.041, 3.227], [6.357, 0.557, 8.919], [14.15, 5.506, 11.349], [9.484, 8.841, 12.066], [5.342, 2.627, 0.695], [6.196, 9.426, 13.561], [9.196, 3.731, 0.545], [13.735, 8.82, 10.708], [1.029, 7.017, 8.11], [4.681, 1.725, 4.343], [14.208, 11.553, 3.754], [8.742, 9.026, 5.786], [10.463, 0.619, 2.751], [8.828, 0.568, 9.324], [3.521, 7.29, 7.543], [13.944, 13.271, 12.473], [0.048, 7.549, 2.205], [3.41, 12.935, 6.315], [2.859, 7.679, 4.339], [11.095, 6.437, 14.18], [12.065, 1.972, 5.025], [10.946, 12.434, 10.569], [5.254, 2.891, 8.917], [3.319, 8.335, 1.022], [13.921, 5.052, 4.226], [2.236, 0.887, 12.413], [13.152, 3.745, 8.202], [2.106, 8.6, 12.197], [2.639, 10.581, 8.791], [1.13, 2.354, 6.168], [6.808, 6.08, 1.483], [7.816, 3.26, 3.852], [11.357, 10.319, 4.565], [8.312, 3.852, 8.347], [12.897, 13.246, 0.781], [2.993, 11.197, 2.456]], "Se": [[10.051, 0.734, 5.104], [4.44, 7.676, 13.531], [13.066, 0.476, 13.802], [2.387, 12.916, 8.536], [3.601, 10.047, 10.903], [8.035, 9.459, 8.036], [3.603, 0.539, 2.527], [1.719, 13.132, 12.456], [1.658, 10.635, 4.498], [7.237, 3.476, 10.395], [12.736, 9.994, 2.614], [13.14, 13.344, 10.261], [6.57, 3.481, 6.813], [3.912, 5.864, 5.679], [10.787, 13.009, 1.873], [9.812, 6.548, 12.054], [9.263, 6.015, 8.238], [11.028, 8.279, 5.745], [9.846, 13.077, 8.574], [7.256, 9.429, 11.413], [0.959, 4.239, 7.612], [10.1, 2.296, 8.161], [12.444, 1.922, 2.661], [4.74, 9.351, 2.588], [2.477, 6.384, 2.103], [13.128, 11.433, 13.765], [13.298, 5.451, 2.018]], "Te": [[9.523, 1.072, 11.794], [11.133, 9.817, 10.151], [2.023, 6.202, 10.681], [5.036, 11.732, 13.957], [6.766, 14.511, 4.716], [11.779, 4.49, 5.644], [1.619, 2.147, 10.21], [9.202, 5.389, 2.599], [1.286, 2.236, 14.434], [12.672, 6.506, 9.472], [0.387, 13.533, 2.285], [1.082, 3.16, 3.735], [6.897, 7.297, 5.192], [13.702, 2.893, 11.095], [1.506, 10.042, 0.433], [9.603, 13.059, 12.681], [6.166, 13.162, 7.086], [13.635, 0.925, 6.87], [3.402, 3.936, 13.904], [12.717, 12.145, 5.777], [0.244, 9.652, 8.284], [8.903, 11.064, 4.206], [7.028, 4.525, 13.862], [5.687, 13.556, 10.875], [4.266, 9.777, 6.921], [3.373, 1.149, 6.718], [13.683, 6.895, 13.473], [7.864, 8.642, 0.857], [5.294, 6.494, 9.291], [4.84, 1.228, 12.331], [8.275, 1.453, 1.53], [6.649, 12.661, 1.377], [5.382, 4.233, 3.02], [10.118, 9.994, 14.293], [0.1, 7.358, 5.087], [11.35, 3.75, 13.79]]}}, "structure_relaxed_by_dft": {"cubic_cell_side_angstrom": 14.657, "positions_angstrom": {"Ge": [[7.337, 7.195, 7.725], [4.714, 13.234, 3.124], [6.384, 0.607, 8.878], [14.31, 5.434, 11.429], [9.52, 8.896, 12.191], [5.318, 2.409, 0.973], [6.179, 9.573, 13.615], [9.107, 3.917, 0.492], [13.659, 8.802, 11.021], [1.178, 6.868, 8.367], [4.818, 1.807, 4.563], [14.321, 11.619, 3.757], [8.724, 9.054, 5.685], [10.519, 0.731, 2.758], [8.879, 0.543, 9.318], [3.596, 7.213, 7.686], [14.014, 13.323, 12.56], [0.148, 7.648, 2.368], [3.38, 12.933, 6.44], [3.0, 7.695, 4.438], [11.248, 6.54, 14.352], [12.087, 2.028, 5.083], [10.999, 12.481, 10.658], [5.342, 3.03, 8.854], [3.324, 8.407, 1.021], [14.08, 5.099, 4.317], [2.23, 0.851, 12.414], [13.193, 3.761, 8.181], [2.248, 8.459, 12.294], [2.61, 10.528, 8.914], [1.155, 2.324, 6.198], [6.617, 6.234, 1.412], [7.986, 3.502, 3.849], [11.431, 10.392, 4.571], [8.455, 3.826, 8.275], [12.913, 13.386, 0.8], [2.886, 11.401, 2.217]], "Se": [[10.07, 0.786, 5.112], [4.482, 7.709, 13.614], [13.119, 0.49, 13.849], [2.352, 12.853, 8.663], [3.675, 9.977, 10.964], [8.075, 9.451, 7.956], [3.725, 0.821, 2.502], [1.72, 13.173, 12.64], [1.73, 10.747, 4.39], [7.366, 3.52, 10.328], [12.81, 10.094, 2.62], [13.242, 13.298, 10.334], [6.735, 3.419, 6.72], [3.968, 5.805, 5.8], [10.814, 13.159, 1.905], [9.889, 6.611, 12.258], [9.384, 5.997, 8.03], [11.035, 8.321, 5.656], [9.915, 13.113, 8.644], [7.286, 9.46, 11.496], [0.921, 4.295, 7.501], [10.255, 2.277, 8.219], [12.545, 1.975, 2.723], [4.709, 9.598, 2.479], [2.553, 6.442, 2.166], [13.175, 11.541, 13.917], [13.459, 5.57, 2.114]], "Te": [[9.61, 1.085, 11.762], [11.099, 9.867, 10.229], [2.168, 5.964, 10.785], [4.966, 11.876, 13.905], [6.793, 14.446, 4.646], [11.812, 4.56, 5.634], [1.361, 1.844, 10.136], [9.132, 5.711, 2.431], [1.246, 2.27, 14.376], [12.697, 6.555, 9.741], [0.35, 13.634, 2.28], [1.083, 3.126, 3.754], [6.786, 7.336, 5.146], [13.671, 2.856, 11.119], [1.429, 9.978, 0.282], [9.656, 13.173, 12.74], [6.217, 13.213, 7.106], [13.627, 1.054, 7.031], [3.542, 3.797, 14.127], [12.859, 12.144, 5.83], [0.264, 9.464, 8.526], [8.991, 11.201, 4.248], [6.964, 4.681, 13.883], [5.766, 13.659, 10.844], [4.151, 9.71, 6.97], [3.294, 1.044, 6.902], [13.915, 6.773, 13.598], [7.817, 8.923, 0.906], [5.48, 6.432, 9.328], [4.845, 1.202, 12.356], [8.293, 1.597, 1.597], [6.583, 12.893, 1.217], [5.47, 4.225, 3.052], [10.085, 10.095, 14.419], [0.247, 7.419, 5.222], [11.38, 3.837, 13.998]]}}, "run_times": ["melt and quench on a learned NEP in LAMMPS, and an anneal on PET-MAD-S 1.6, 6 runs (100 atoms): 1,019 to 1,429 s each on 4 vCPUs (AMD EPYC).", "r²SCAN+rVV10 relaxation in VASP, 6 runs (100 atoms): 693 to 1,814 s each on 16 vCPUs (AMD EPYC, Intel Xeon).", "r²SCAN response to a field in VASP, 4 runs (100 atoms): 1,320 to 3,000 s each on 16 vCPUs (AMD EPYC, Intel Xeon).", "r²SCAN+rVV10 force constants in VASP, 4 runs (100 atoms): 506 to 718 s each on 16 vCPUs (AMD EPYC, Intel Xeon).", "r²SCAN+rVV10 elastic constants in VASP, 6 runs (100 atoms): 818 to 1,379 s each on 16 vCPUs (AMD EPYC, Intel Xeon).", "HSE06 levels in VASP, 4 runs (100 atoms): 234 to 315 s each on 16 vCPUs (AMD EPYC, Intel Xeon).", "r²SCAN optical spectrum in VASP, 4 runs (100 atoms): 400 to 673 s each on 16 vCPUs (AMD EPYC, Intel Xeon)."]}